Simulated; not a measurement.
{"material": "amorphous SiO₂/largely crystalline HfO₂ with an oxide layer of 50% Mo and 50% Y", "family": "dipole layers between amorphous silica and largely crystalline hafnia", "design": {"dopant": "Y", "codopant": "Mo", "share": 50}, "added_cations_1e14_per_cm2": {"Mo": 3.63, "Y": 3.63}, "method": "Learned potentials made this structure. NEP89 quenched the two films, and PET-MAD relaxed them, and then, with every mass set to 25 u, melted the middle of the stack at 5000 K, held it at 3200 K for 4.5 ps, cooled it to 1400 K in 9 ps and then to 100 K, and relaxed it. r²SCAN at 500 eV (PAW, Γ point, dipole correction) then relaxed it for up to 12 steps, towards 0.12 eV/Å. Atoms tagged 0 stayed where the potentials put them, and those tagged 2 moved as one body. The undoped stacks' and crystalline oxides' values were calculated beforehand in the DFT code, with the same PAW files. A threshold shift is the vacuum step of a blank, which is the same stack with a layer of HfO₂, less this stack's.", "check_against_measurements": "This method missed its check: for six elements, differences between mean shifts were 0.32 V off, where 0.25 was allowed and predicting no change gives 0.44. That supports a large change's direction, and not its size. The other quantities are unchecked. No measured shift was compared for Mo. Measured with Y alone, in other stacks: −0.14 V for 0.1 nm of its oxide, and −0.22 V for 0.7 nm (Zheng et al., IEEE Transactions on Electron Devices, 2022).", "limits": "There is no silicon channel, gate metal or fixed charge, and the layer was put at the interface by hand. The potentials have no explicit long-range electrostatics. PET-MAD's energies favour large dipoles more than r²SCAN's do, so it probably exaggerates differences between layers. The slab's free faces can set its gap. The melt's height is fixed by an assumed volume for each oxide, which the added thickness mostly repeats.", "note": "This is one small glass. Its step scatters from glass to glass by 0.6 to 1.2 V, depending on the layer, so only the mean of many is a prediction. A state's shares are as the DFT code divides it among the atoms, and another division would give other shares.", "zero_of_the_shifts": "The blank only adds HfO₂ to HfO₂, which should shift nothing, yet its vacuum step lies 0.26 ± 0.05 V from that of the stack with no layer, for an unknown cause. So the zero of these shifts is unsure by about that much, and those from the blank were mostly more negative than the measured ones. This layer's mean shift is negative from the blank and positive from the stack with no layer, so the calculation doesn't show which way it moves a threshold.", "threshold_shift_of_all_cells_V": {"mean": -0.226, "standard_error": 0.074, "cells": 128, "mean_from_the_stack_with_no_layer": 0.039}, "r2SCAN": {"vacuum_step_hafnia_less_silica_eV": -1.841, "slab_gap_eV": 2.209, "highest_filled_state_shares": {"O": 0.94, "Si": 0.04, "Hf": 0.0, "Mo": 0.0, "Y": 0.02}, "lowest_empty_state_shares": {"O": 0.41, "Si": 0.0, "Hf": 0.02, "Mo": 0.56, "Y": 0.01}, "threshold_shift_V": -0.02, "largest_force_left_eV_per_angstrom": 0.132, "dopants": {"Mo": {"effective_coordination_number": 4.02, "oxygen_bond_angstrom": 1.792, "share_of_its_oxygens_on_Si": 0.29, "share_of_its_oxygens_on_Hf": 0.29}, "Y": {"effective_coordination_number": 5.19, "oxygen_bond_angstrom": 2.264, "share_of_its_oxygens_on_Si": 0.65, "share_of_its_oxygens_on_Hf": 0.05}}, "Si_O_Si_bridges": 40, "oxygens_on_one_Si": 16, "O_O_bonds": 0}, "structure_from_the_learned_potentials": {"cell_angstrom": [10.5, 10.5, 30.0], "elements": "O O O O Si O Si O O O O O Si O O Si Si Si O Si Si O O O Si O Si O O Si O O O Si O O O O O Si Si O O Si O O O O O Si Si O O O O O O Si Si O Si O O O Si Si O O Si O O Si O Hf Hf O O O O O O O O O O O O Hf O O Hf Hf O O O Hf Hf O O Hf O Hf Hf O Hf Hf Hf Hf O O Hf O Hf O O O O O O O O O O Hf O O O O Hf Hf Hf Hf O O O O Hf O Hf O O Hf O O O O Mo Y O O O Y O Y O O Mo O O O O O O Mo Mo Y O O O O", "tags": "01001111001000010100011011110001001000001110110010001011111100011010110121211222221112211222122211121112112111222212111121112122211212222221211111111111111111111111111111", "positions_angstrom": [[7.958, 3.794, 7.636], [5.693, 8.264, 10.118], [5.118, 6.359, 5.336], [9.864, 5.05, 6.085], [2.909, 9.679, 9.563], [0.833, 2.823, 9.793], [3.416, 4.628, 10.836], [3.579, 3.873, 15.185], [9.252, 0.925, 7.787], [0.346, 1.408, 5.654], [4.681, 3.866, 11.512], [6.62, 9.999, 7.65], [1.799, 3.466, 8.598], [5.679, 4.941, 7.424], [5.818, 0.955, 5.477], [9.962, 8.415, 11.886], [1.825, 1.175, 6.332], [5.082, 7.774, 14.161], [1.164, 7.209, 6.543], [4.845, 2.131, 6.027], [5.746, 4.946, 5.792], [6.486, 3.655, 9.701], [6.121, 10.465, 12.047], [1.703, 10.051, 6.337], [0.884, 1.351, 10.459], [4.915, 7.484, 12.496], [10.207, 3.92, 15.875], [6.938, 5.078, 12.047], [5.318, 7.782, 7.665], [0.31, 5.913, 7.117], [3.46, 8.271, 5.991], [2.265, 4.37, 11.912], [8.858, 8.914, 8.816], [5.643, 9.071, 8.599], [3.172, 8.712, 10.84], [2.117, 8.838, 8.416], [7.311, 4.863, 5.327], [4.976, 3.59, 5.275], [1.847, 2.175, 7.62], [2.095, 8.552, 6.817], [9.209, 7.402, 9.39], [8.466, 9.083, 11.402], [7.716, 0.555, 10.002], [9.296, 1.217, 6.158], [9.478, 5.441, 15.679], [3.142, 3.934, 9.363], [4.357, 10.012, 8.917], [9.771, 6.56, 8.142], [7.969, 6.705, 10.055], [6.4, 3.652, 8.108], [5.002, 7.804, 6.065], [8.697, 2.614, 5.582], [10.374, 7.58, 10.566], [8.28, 0.032, 5.608], [10.23, 0.334, 10.024], [8.393, 0.593, 12.893], [3.861, 6.184, 10.502], [8.967, 0.005, 9.07], [7.723, 0.033, 11.544], [0.694, 9.429, 12.145], [6.719, 10.214, 6.012], [3.318, 1.574, 5.754], [5.481, 2.404, 7.538], [0.758, 1.515, 12.117], [0.82, 0.19, 13.168], [8.514, 4.124, 6.139], [2.262, 0.567, 10.072], [6.064, 8.851, 5.388], [6.284, 3.866, 11.288], [9.331, 7.716, 13.196], [1.253, 4.799, 7.849], [4.368, 7.645, 10.963], [6.292, 2.389, 22.901], [6.033, 0.503, 19.32], [7.757, 2.387, 24.294], [6.217, 3.421, 14.528], [7.692, 2.894, 18.833], [1.039, 5.89, 22.904], [1.04, 9.394, 22.901], [1.042, 2.393, 22.91], [9.015, 9.403, 22.703], [3.803, 7.643, 24.66], [7.364, 9.327, 19.073], [9.751, 1.679, 18.689], [8.5, 7.925, 16.483], [6.61, 4.135, 24.723], [3.766, 9.404, 22.704], [1.088, 4.16, 19.187], [1.99, 2.418, 19.064], [3.802, 4.141, 24.67], [5.179, 7.638, 23.194], [7.762, 5.886, 24.292], [1.604, 0.421, 17.132], [1.365, 7.642, 24.713], [9.018, 2.39, 22.711], [5.173, 0.64, 23.193], [0.998, 7.71, 19.531], [0.746, 7.663, 16.533], [9.871, 6.444, 18.655], [10.424, 0.642, 23.196], [2.413, 0.587, 20.642], [3.512, 5.886, 20.62], [8.794, 9.484, 20.559], [6.615, 7.637, 24.719], [8.676, 5.908, 20.57], [3.524, 9.373, 20.607], [7.762, 9.391, 24.29], [1.087, 0.476, 18.982], [7.571, 0.766, 20.627], [4.89, 0.577, 21.059], [2.512, 5.89, 24.29], [6.289, 9.389, 22.904], [2.51, 2.391, 24.298], [9.049, 4.141, 24.667], [4.92, 4.19, 21.027], [1.358, 0.64, 24.722], [10.133, 4.164, 20.613], [2.401, 7.631, 20.992], [2.227, 9.174, 18.997], [4.85, 5.996, 19.132], [9.049, 0.639, 24.668], [7.594, 4.191, 20.898], [1.987, 5.962, 19.068], [6.115, 4.232, 19.323], [6.606, 0.64, 24.719], [5.201, 6.221, 14.826], [3.8, 0.642, 24.666], [1.361, 4.144, 24.725], [10.427, 7.642, 23.191], [3.499, 2.365, 20.576], [6.189, 7.652, 19.501], [10.426, 4.139, 23.199], [4.94, 7.67, 21.087], [9.016, 5.892, 22.707], [9.054, 7.644, 24.66], [3.769, 5.887, 22.707], [2.511, 9.394, 24.288], [3.767, 2.394, 22.712], [5.174, 4.136, 23.198], [10.098, 0.718, 21.042], [6.29, 5.885, 22.908], [8.777, 2.404, 20.557], [5.69, 4.322, 17.134], [2.437, 4.148, 20.796], [10.164, 7.541, 21.054], [10.202, 9.335, 19.136], [6.084, 1.384, 13.3], [2.045, 9.629, 15.581], [8.825, 2.988, 16.132], [3.894, 8.568, 14.844], [0.556, 3.432, 14.661], [8.366, 9.582, 14.622], [2.211, 0.572, 13.894], [7.313, 7.092, 12.046], [7.334, 5.958, 19.02], [6.612, 0.66, 14.807], [5.199, 4.475, 15.442], [0.413, 4.136, 17.302], [4.42, 1.76, 13.426], [4.884, 9.337, 19.068], [7.649, 7.648, 20.918], [6.737, 1.086, 17.425], [4.993, 2.364, 19.193], [8.416, 1.678, 17.332], [9.753, 6.82, 16.846], [2.288, 2.924, 13.49], [6.622, 8.278, 14.121], [6.856, 2.531, 12.058], [9.012, 0.23, 16.595], [0.018, 10.135, 14.471]]}, "structure_after_r2SCAN": {"cell_angstrom": [10.5, 10.5, 30.0], "elements": "O O O O Si O Si O O O O O Si O O Si Si Si O Si Si O O O Si O Si O O Si O O O Si O O O O O Si Si O O Si O O O O O Si Si O O O O O O Si Si O Si O O O Si Si O O Si O O Si O Hf Hf O O O O O O O O O O O O Hf O O Hf Hf O O O Hf Hf O O Hf O Hf Hf O Hf Hf Hf Hf O O Hf O Hf O O O O O O O O O O Hf O O O O Hf Hf Hf Hf O O O O Hf O Hf O O Hf O O O O Mo Y O O O Y O Y O O Mo O O O O O O Mo Mo Y O O O O", "tags": "01001111001000010100011011110001001000001110110010001011111100011010110121211222221112211222122211121112112111222212111121112122211212222221211111111111111111111111111111", "positions_angstrom": [[7.958, 3.794, 7.636], [5.81, 8.31, 10.078], [5.118, 6.359, 5.336], [9.864, 5.05, 6.085], [2.939, 9.625, 9.577], [0.874, 2.812, 9.8], [3.484, 4.639, 10.802], [3.944, 3.957, 15.041], [9.252, 0.925, 7.787], [0.346, 1.408, 5.654], [4.63, 3.669, 11.514], [6.62, 9.999, 7.65], [1.799, 3.466, 8.598], [5.679, 4.941, 7.424], [5.818, 0.955, 5.477], [10.155, 8.412, 11.845], [1.825, 1.175, 6.332], [5.396, 7.872, 14.114], [1.164, 7.209, 6.543], [4.845, 2.131, 6.027], [5.746, 4.946, 5.792], [6.452, 3.685, 9.702], [6.302, 10.485, 12.156], [1.703, 10.051, 6.337], [0.944, 1.334, 10.444], [5.146, 7.608, 12.48], [10.628, 4.154, 15.602], [6.756, 5.099, 12.066], [5.318, 7.782, 7.665], [0.31, 5.913, 7.117], [3.46, 8.271, 5.991], [2.32, 4.491, 11.875], [8.858, 8.914, 8.816], [5.643, 9.071, 8.599], [3.272, 8.608, 10.803], [2.117, 8.838, 8.416], [7.311, 4.863, 5.327], [4.976, 3.59, 5.275], [1.847, 2.175, 7.62], [2.095, 8.552, 6.817], [9.27, 7.421, 9.395], [8.616, 9.073, 11.49], [7.784, 0.527, 10.042], [9.296, 1.217, 6.158], [10.062, 5.666, 15.173], [3.156, 3.969, 9.335], [4.357, 10.012, 8.917], [9.771, 6.56, 8.142], [8.106, 6.692, 10.166], [6.4, 3.652, 8.108], [5.002, 7.804, 6.065], [8.697, 2.614, 5.582], [10.507, 7.64, 10.474], [8.28, 0.032, 5.608], [10.292, 0.322, 9.998], [8.599, 0.669, 12.862], [4.138, 6.128, 10.552], [9.002, 0.003, 9.071], [7.868, 0.019, 11.584], [0.876, 9.438, 12.072], [6.719, 10.214, 6.012], [3.318, 1.574, 5.754], [5.481, 2.404, 7.538], [0.891, 1.525, 12.092], [1.081, 0.189, 13.084], [8.514, 4.124, 6.139], [2.316, 0.526, 10.092], [6.064, 8.851, 5.388], [6.255, 3.822, 11.292], [9.628, 7.648, 13.151], [1.253, 4.799, 7.849], [4.56, 7.641, 10.955], [6.646, 2.731, 22.655], [6.409, 0.821, 19.085], [8.11, 2.728, 24.048], [6.601, 3.415, 14.502], [8.13, 3.278, 18.599], [1.393, 6.231, 22.658], [1.393, 9.736, 22.655], [1.396, 2.734, 22.665], [9.368, 9.744, 22.457], [4.157, 7.985, 24.414], [7.75, 9.654, 18.826], [10.19, 2.087, 18.458], [9.014, 7.871, 16.329], [6.963, 4.477, 24.477], [4.12, 9.745, 22.459], [1.444, 4.508, 19.013], [2.364, 2.798, 18.787], [4.155, 4.483, 24.425], [5.533, 7.979, 22.948], [8.115, 6.228, 24.047], [2.019, 0.781, 16.871], [1.718, 7.984, 24.467], [9.371, 2.732, 22.466], [5.527, 0.981, 22.947], [1.367, 8.032, 19.257], [1.237, 7.792, 16.488], [10.288, 6.64, 18.528], [10.777, 0.984, 22.95], [2.788, 0.924, 20.351], [3.884, 6.226, 20.371], [9.181, 9.81, 20.311], [6.968, 7.979, 24.473], [9.048, 6.241, 20.339], [3.891, 9.697, 20.344], [8.115, 9.733, 24.044], [1.479, 0.818, 18.698], [7.947, 1.106, 20.365], [5.253, 0.903, 20.815], [2.865, 6.231, 24.044], [6.642, 9.73, 22.658], [2.864, 2.732, 24.052], [9.403, 4.483, 24.421], [5.27, 4.518, 20.793], [1.711, 0.981, 24.476], [10.524, 4.478, 20.462], [2.752, 7.972, 20.727], [2.61, 9.489, 18.71], [5.239, 6.315, 18.906], [9.402, 0.981, 24.422], [7.965, 4.522, 20.687], [2.395, 6.269, 18.837], [6.505, 4.554, 19.118], [6.96, 0.981, 24.473], [5.571, 6.287, 14.679], [4.153, 0.984, 24.421], [1.714, 4.485, 24.479], [10.78, 7.984, 22.945], [3.869, 2.704, 20.326], [6.574, 7.974, 19.253], [10.779, 4.481, 22.953], [5.298, 8.006, 20.833], [9.37, 6.234, 22.461], [9.407, 7.985, 24.414], [4.122, 6.229, 22.461], [2.864, 9.736, 24.042], [4.12, 2.736, 22.466], [5.527, 4.478, 22.952], [10.458, 1.053, 20.808], [6.644, 6.227, 22.662], [9.162, 2.739, 20.328], [6.018, 4.544, 16.994], [2.79, 4.481, 20.578], [10.527, 7.905, 20.801], [10.595, 9.692, 18.899], [6.392, 1.424, 13.388], [2.433, 9.774, 15.506], [9.245, 3.268, 15.874], [4.253, 8.649, 14.879], [1.107, 3.438, 14.634], [8.694, 9.643, 14.637], [2.537, 0.534, 13.679], [7.586, 6.988, 12.182], [7.716, 6.277, 18.789], [6.983, 0.655, 14.851], [5.553, 4.554, 15.298], [0.645, 4.704, 17.073], [4.733, 1.757, 13.624], [5.261, 9.664, 18.819], [8.008, 7.978, 20.676], [7.113, 1.499, 17.238], [5.38, 2.69, 18.98], [8.815, 2.005, 17.13], [10.31, 6.789, 16.647], [2.696, 2.92, 13.309], [6.941, 8.355, 14.094], [6.992, 2.557, 12.022], [9.379, 0.499, 16.489], [0.338, 10.169, 14.431]]}, "run_times": ["melt and quench of 2 cells with the learned potential PET-MAD, 64 runs (170 atoms): 2,051 to 5,493 s each on 4 vCPUs (AMD EPYC, Intel Xeon).", "r²SCAN relaxation, 128 runs (170 atoms): 131 to 1,350 s each on 16 vCPUs (AMD EPYC, Intel Xeon).", "HSE06 single point, 4 runs (170 atoms): 487 to 845 s each on 16 vCPUs (AMD EPYC, Intel Xeon)."]}